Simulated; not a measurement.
{"formula": "K2Pb(CO3)2", "space_group": "R-3m", "property": "spin–orbit splittings at the band edges", "method": {"name": "r²SCAN with spin–orbit coupling", "program": "dft", "known_error": "In our tests on 11 semiconductors with no atom heavier than tellurium, r²SCAN's split-off energies were typically 5% under the measured ones (in Carrier and Wei, arXiv:cond-mat/0403409), while its gaps are usually too narrow, and its spin splittings have had only one test against measurement (Sakano et al., arXiv:1205.3005)."}, "notes": ["The bands, and so the gap, were made self-consistent with spin–orbit coupling, with no atom moved.", "The crystal has an inversion, which with time reversal keeps every level twofold, so no band's spins are split.", "Coordinates of k are in the reciprocal axes of the conventional cell.", "The remaining notes are on the crystal's structure and ground state.", "The gap in r²SCAN is typically 20 to 30% too narrow, by our tests.", "With spin–orbit coupling a gap in r²SCAN is usually too narrow, so it needn't be nearer the real one than the gap without."], "values": {"r²SCAN_gap_without_the_coupling_eV": 3.53, "r²SCAN_gap_with_the_coupling_eV": 3.26, "valence_top_at": "Γ", "conduction_bottom_at": "zone-boundary point k = (0.5, 0, 0.5)", "valence_spin_splitting_meV": 0, "valence_spin_splitting_coefficient_α_eV_Å": 0, "conduction_spin_splitting_meV": 0, "conduction_spin_splitting_coefficient_α_eV_Å": 0}, "structure": {"cell": {"a": 5.434, "c": 19.517}, "sites": [["K", "6c", 0, 0, 0.2022], ["Pb", "3a", 0, 0, 0], ["C", "6c", 0, 0, 0.4203], ["O", "18h", 0.1371, 0.8629, 0.579]], "relaxed_in": "r²SCAN", "starting_structure": "a calculated one, made by putting other elements into a structure from the Materials Project or the Crystallography Open Database and relaxing it with the learned potential PET-OMat"}, "ground_state": {"method": "r²SCAN", "program": "dft", "energy_above_hull_meV_per_atom": 18, "magnetic_order": "none"}, "notes_on_the_results": {"notes": ["Without the coupling, neither edge is a threefold level that lies clear of the other bands, so no split-off energy is given."]}, "run_times": {"this_property": ["r²SCAN+SOC single point with band energies (11 atoms, 108 k-points, with a search for the band edges over many further k-points): 8 s on 16 vCPUs (Intel Xeon)."]}}